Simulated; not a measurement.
{"material": "amorphous SiO₂/largely crystalline HfO₂ with an oxide layer of 75% Sr and 25% Ga", "family": "dipole layers between amorphous silica and largely crystalline hafnia", "design": {"dopant": "Sr", "codopant": "Ga", "share": 25}, "added_cations_1e14_per_cm2": {"Ga": 1.81, "Sr": 5.44}, "method": "Learned potentials made this structure. NEP89 quenched the two films, and PET-MAD relaxed them, and then, with every mass set to 25 u, melted the middle of the stack at 5000 K, held it at 3200 K for 4.5 ps, cooled it to 1400 K in 9 ps and then to 100 K, and relaxed it. r²SCAN at 500 eV (PAW, Γ point, dipole correction) then relaxed it for up to 12 steps, towards 0.12 eV/Å. Atoms tagged 0 stayed where the potentials put them, and those tagged 2 moved as one body. The undoped stacks' and crystalline oxides' values were calculated beforehand in the DFT code, with the same PAW files. A threshold shift is the vacuum step of a blank, which is the same stack with a layer of HfO₂, less this stack's.", "check_against_measurements": "This method missed its check: for six elements, differences between mean shifts were 0.32 V off, where 0.25 was allowed and predicting no change gives 0.44. That supports a large change's direction, and not its size. The other quantities are unchecked. No measured shift was compared for Ga. Measured with Sr alone, in other stacks: the most negative of five caps of unknown dose (Kirsch et al., Applied Physics Letters, 2008), whose shifts were 0.25 to 0.6 V in size (Sivasubramani et al., VLSI Symposium 2007).", "limits": "There is no silicon channel, gate metal or fixed charge, and the layer was put at the interface by hand. The potentials have no explicit long-range electrostatics. PET-MAD's energies favour large dipoles more than r²SCAN's do, so it probably exaggerates differences between layers. The slab's free faces can set its gap. The melt's height is fixed by an assumed volume for each oxide, which the added thickness mostly repeats.", "note": "This is one small glass. Its step scatters from glass to glass by 0.6 to 1.2 V, depending on the layer, so only the mean of many is a prediction. A state's shares are as the DFT code divides it among the atoms, and another division would give other shares.", "zero_of_the_shifts": "The blank only adds HfO₂ to HfO₂, which should shift nothing, yet its vacuum step lies 0.26 ± 0.05 V from that of the stack with no layer, for an unknown cause. So the zero of these shifts is unsure by about that much, and those from the blank were mostly more negative than the measured ones.", "threshold_shift_of_all_cells_V": {"mean": -0.777, "standard_error": 0.074, "cells": 128, "mean_from_the_stack_with_no_layer": -0.512}, "r2SCAN": {"vacuum_step_hafnia_less_silica_eV": 0.654, "slab_gap_eV": 3.138, "highest_filled_state_shares": {"Si": 0.0, "O": 0.95, "Hf": 0.05, "Ga": 0.0, "Sr": 0.0}, "lowest_empty_state_shares": {"Si": 0.12, "O": 0.63, "Hf": 0.02, "Ga": 0.05, "Sr": 0.18}, "threshold_shift_V": -2.675, "largest_force_left_eV_per_angstrom": 0.794, "dopants": {"Ga": {"effective_coordination_number": 3.96, "oxygen_bond_angstrom": 1.834, "share_of_its_oxygens_on_Si": 0.86, "share_of_its_oxygens_on_Hf": 0.0}, "Sr": {"effective_coordination_number": 5.05, "oxygen_bond_angstrom": 2.521, "share_of_its_oxygens_on_Si": 0.62, "share_of_its_oxygens_on_Hf": 0.42}}, "Si_O_Si_bridges": 40, "oxygens_on_one_Si": 16, "O_O_bonds": 0}, "structure_from_the_learned_potentials": {"cell_angstrom": [10.5, 10.5, 29.0], "elements": "Si O O Si O O Si O O O O O O O O O O O Si Si O Si O O O O Si Si O O Si O O Si Si O Si O Si Si O O O O Si Si O O O O O O O Si Si O O O Si Si Si O O Si O O O Si O O O Si O Hf Hf O Hf O O O Hf O O Hf O O O O O O Hf Hf Hf O O O O Hf O Hf Hf O O Hf Hf O O Hf O Hf Hf O Hf O Hf O Hf O O O O O Hf O O Hf O O O Hf O O O O O O O O O O O Hf O Hf Ga O Ga Sr O Sr O Sr Sr Sr O O Sr O O O O", "tags": "11011001011100100110111101100100010001010000011110010010001101101000101011122212211221222112121122221112122112222112111122112212112121122122111211111111111111111", "positions_angstrom": [[5.507, 10.259, 11.055], [3.338, 6.499, 10.028], [6.627, 9.704, 5.521], [1.838, 9.038, 11.969], [0.836, 5.955, 15.221], [6.718, 4.893, 7.715], [4.509, 2.993, 8.428], [5.892, 2.942, 9.262], [7.6, 8.615, 7.812], [4.098, 4.277, 14.867], [5.673, 6.757, 11.187], [6.636, 9.401, 10.255], [5.556, 5.339, 5.377], [1.045, 4.351, 6.038], [4.229, 10.001, 10.054], [8.348, 3.036, 8.378], [1.243, 9.675, 5.652], [7.465, 4.816, 10.238], [4.812, 4.901, 13.558], [0.204, 8.68, 6.428], [5.2, 9.707, 12.519], [6.021, 10.249, 13.88], [6.108, 1.249, 11.237], [1.007, 8.837, 10.539], [4.457, 6.346, 7.497], [1.018, 8.609, 13.256], [4.03, 6.852, 11.472], [7.862, 9.688, 6.598], [9.864, 2.401, 6.341], [3.816, 5.984, 12.823], [4.021, 10.445, 8.537], [7.293, 3.114, 5.93], [2.915, 6.08, 5.404], [0.716, 2.391, 9.876], [3.371, 5.82, 8.56], [4.822, 3.277, 6.848], [7.117, 3.914, 8.958], [0.448, 0.798, 9.499], [1.555, 5.878, 6.294], [7.194, 6.242, 11.029], [3.652, 4.265, 8.977], [3.831, 10.454, 5.417], [1.917, 5.953, 7.875], [3.85, 1.557, 8.627], [6.113, 4.17, 6.376], [1.703, 1.506, 12.523], [8.051, 7.236, 10.022], [3.224, 8.179, 11.858], [5.52, 9.261, 15.005], [1.891, 1.73, 6.27], [5.171, 9.845, 7.556], [2.627, 2.076, 13.717], [8.015, 0.734, 7.086], [0.844, 2.901, 6.774], [9.849, 5.862, 15.878], [9.223, 9.119, 5.92], [2.683, 10.059, 7.702], [0.941, 3.118, 8.388], [0.18, 9.705, 9.451], [7.804, 8.74, 9.425], [2.395, 0.167, 6.215], [5.024, 3.82, 12.395], [8.941, 7.223, 15.933], [8.362, 2.306, 6.907], [1.84, 2.379, 11.072], [4.749, 7.971, 5.498], [0.517, 7.113, 6.036], [4.431, 6.442, 5.883], [9.093, 9.641, 9.852], [0.293, 8.938, 8.035], [9.99, 3.186, 10.534], [5.069, 9.499, 5.957], [7.872, 8.927, 17.906], [6.11, 2.142, 19.285], [9.187, 0.206, 18.072], [3.724, 9.001, 21.803], [4.842, 7.252, 22.092], [6.207, 0.25, 23.564], [2.335, 7.183, 19.818], [3.723, 5.506, 21.804], [4.84, 0.251, 22.089], [10.013, 5.591, 17.502], [7.583, 6.955, 19.368], [7.505, 8.995, 23.193], [3.724, 2.003, 21.802], [10.322, 7.228, 19.886], [8.975, 5.498, 21.804], [6.251, 1.996, 21.606], [8.65, 0.245, 23.615], [10.313, 3.828, 20.028], [9.175, 7.384, 18.235], [2.257, 9.0, 23.197], [1.188, 5.306, 19.521], [3.4, 3.753, 23.616], [2.64, 8.844, 17.89], [5.323, 5.851, 17.864], [8.649, 3.744, 23.614], [4.839, 3.754, 22.09], [8.654, 7.247, 23.621], [7.502, 1.995, 23.19], [3.862, 0.064, 18.095], [2.329, 5.709, 17.837], [2.258, 3.649, 19.429], [2.254, 2.002, 23.192], [2.564, 5.291, 15.968], [0.958, 3.752, 23.566], [8.976, 8.995, 21.803], [1.282, 9.002, 19.474], [5.146, 8.89, 17.906], [10.094, 7.247, 22.095], [10.09, 3.747, 22.09], [1.005, 8.99, 21.613], [7.505, 5.496, 23.193], [10.324, 0.147, 19.972], [6.461, 9.008, 19.421], [3.406, 7.254, 23.623], [1.025, 2.129, 19.525], [5.054, 3.757, 20.045], [4.884, 1.815, 17.638], [2.308, 0.438, 19.308], [6.253, 8.993, 21.609], [6.212, 7.247, 23.566], [3.629, 2.18, 15.455], [3.732, 6.918, 16.024], [6.208, 3.75, 23.564], [2.254, 5.502, 23.196], [10.443, 8.99, 17.936], [1.001, 1.995, 21.608], [7.28, 3.665, 18.812], [6.33, 5.294, 19.447], [6.252, 5.497, 21.608], [9.059, 4.705, 15.01], [1.002, 5.496, 21.61], [9.157, 0.449, 16.123], [3.104, 0.453, 16.182], [3.4, 0.253, 23.614], [8.974, 1.994, 21.8], [10.375, 1.884, 17.946], [0.963, 7.246, 23.571], [0.959, 0.252, 23.565], [5.05, 0.153, 19.879], [3.768, 7.175, 18.34], [5.078, 7.348, 19.987], [10.09, 0.246, 22.091], [5.989, 2.354, 12.723], [7.568, 10.344, 13.441], [7.814, 4.746, 13.662], [8.701, 1.283, 11.699], [2.179, 3.274, 16.218], [3.041, 8.886, 14.97], [6.21, 5.562, 14.092], [9.464, 9.31, 14.545], [10.338, 2.435, 15.616], [6.262, 7.305, 16.095], [8.214, 6.023, 12.277], [0.185, 1.325, 13.041], [10.11, 5.487, 10.613], [7.472, 0.57, 19.143], [7.681, 3.051, 13.018], [5.399, 1.314, 14.157], [2.341, 0.065, 12.082]]}, "structure_after_r2SCAN": {"cell_angstrom": [10.5, 10.5, 29.0], "elements": "Si O O Si O O Si O O O O O O O O O O O Si Si O Si O O O O Si Si O O Si O O Si Si O Si O Si Si O O O O Si Si O O O O O O O Si Si O O O Si Si Si O O Si O O O Si O O O Si O Hf Hf O Hf O O O Hf O O Hf O O O O O O Hf Hf Hf O O O O Hf O Hf Hf O O Hf Hf O O Hf O Hf Hf O Hf O Hf O Hf O O O O O Hf O O Hf O O O Hf O O O O O O O O O O O Hf O Hf Ga O Ga Sr O Sr O Sr Sr Sr O O Sr O O O O", "tags": "11011001011100100110111101100100010001010000011110010010001101101000101011122212211221222112121122221112122112222112111122112212112121122122111211111111111111111", "positions_angstrom": [[5.487, 10.154, 11.007], [3.44, 6.551, 9.977], [6.627, 9.704, 5.521], [1.723, 8.742, 11.859], [0.577, 5.664, 14.902], [6.718, 4.893, 7.715], [4.509, 2.993, 8.428], [5.91, 2.895, 9.205], [7.6, 8.615, 7.812], [3.972, 4.114, 14.742], [5.725, 6.702, 11.304], [6.55, 9.286, 10.166], [5.556, 5.339, 5.377], [1.045, 4.351, 6.038], [4.152, 9.976, 10.063], [8.348, 3.036, 8.378], [1.243, 9.675, 5.652], [7.314, 4.722, 10.31], [4.709, 4.695, 13.436], [0.204, 8.68, 6.428], [5.207, 9.604, 12.49], [6.209, 10.108, 13.769], [6.098, 1.133, 11.154], [1.158, 8.989, 10.349], [4.457, 6.346, 7.497], [0.726, 7.878, 12.786], [4.092, 6.758, 11.438], [7.862, 9.688, 6.598], [9.864, 2.401, 6.341], [3.699, 5.744, 12.651], [4.021, 10.445, 8.537], [7.293, 3.114, 5.93], [2.915, 6.08, 5.404], [0.75, 2.43, 9.89], [3.371, 5.82, 8.56], [4.822, 3.277, 6.848], [7.117, 3.914, 8.958], [0.188, 0.883, 9.453], [1.555, 5.878, 6.294], [7.264, 6.164, 11.05], [3.652, 4.265, 8.977], [3.831, 10.454, 5.417], [1.917, 5.953, 7.875], [3.85, 1.557, 8.627], [6.113, 4.17, 6.376], [1.757, 1.328, 12.488], [8.014, 7.163, 10.019], [3.218, 8.043, 11.892], [5.839, 9.024, 14.857], [1.891, 1.73, 6.27], [5.171, 9.845, 7.556], [2.826, 1.937, 13.498], [8.015, 0.734, 7.086], [0.844, 2.901, 6.774], [9.649, 5.567, 15.725], [9.223, 9.119, 5.92], [2.683, 10.059, 7.702], [0.941, 3.118, 8.388], [0.121, 9.76, 9.401], [7.793, 8.646, 9.428], [2.395, 0.167, 6.215], [5.016, 3.633, 12.295], [8.698, 6.897, 15.707], [8.362, 2.306, 6.907], [1.951, 1.971, 10.946], [4.749, 7.971, 5.498], [0.517, 7.113, 6.036], [4.431, 6.442, 5.883], [9.074, 9.547, 9.888], [0.293, 8.938, 8.035], [10.26, 3.353, 10.731], [5.069, 9.499, 5.957], [7.474, 8.759, 17.708], [5.645, 1.969, 19.002], [8.732, 0.025, 17.756], [3.206, 8.82, 21.468], [4.323, 7.072, 21.757], [5.688, 0.069, 23.229], [1.832, 7.026, 19.501], [3.204, 5.325, 21.468], [4.321, 0.071, 21.754], [9.814, 5.375, 17.334], [7.064, 6.565, 18.692], [6.987, 8.814, 22.858], [3.206, 1.823, 21.466], [9.799, 7.087, 19.595], [8.456, 5.318, 21.469], [5.732, 1.815, 21.271], [8.131, 0.065, 23.279], [9.828, 3.646, 19.686], [8.773, 7.188, 17.929], [1.738, 8.819, 22.861], [0.706, 5.134, 19.177], [2.882, 3.573, 23.281], [2.177, 8.712, 17.629], [4.656, 5.549, 17.542], [8.131, 3.563, 23.278], [4.32, 3.574, 21.754], [8.136, 7.067, 23.285], [6.983, 1.814, 22.855], [3.353, -0.113, 17.79], [1.922, 5.592, 17.512], [1.772, 3.495, 19.034], [1.735, 1.821, 22.856], [2.385, 5.147, 15.735], [0.439, 3.571, 23.23], [8.457, 8.814, 21.468], [0.788, 8.862, 19.172], [4.696, 8.746, 17.559], [9.575, 7.066, 21.76], [9.571, 3.566, 21.755], [0.486, 8.81, 21.277], [6.986, 5.315, 22.858], [9.822, -0.041, 19.631], [5.97, 8.921, 19.103], [2.887, 7.073, 23.287], [0.548, 1.986, 19.212], [4.516, 3.525, 19.71], [4.453, 1.656, 17.297], [1.823, 0.291, 19.005], [5.734, 8.813, 21.273], [5.694, 7.067, 23.231], [3.52, 2.055, 15.415], [3.404, 6.848, 15.644], [5.689, 3.569, 23.229], [1.735, 5.322, 22.86], [10.015, 8.82, 17.586], [0.482, 1.815, 21.273], [6.755, 3.482, 18.461], [5.753, 5.075, 19.109], [5.733, 5.316, 21.272], [8.892, 4.384, 14.902], [0.484, 5.315, 21.275], [8.78, 0.196, 15.806], [2.786, 0.266, 15.836], [2.881, 0.072, 23.279], [8.455, 1.814, 21.465], [9.944, 1.69, 17.617], [0.444, 7.066, 23.236], [0.44, 0.071, 23.23], [4.559, -0.02, 19.536], [3.292, 7.058, 18.064], [4.633, 7.178, 19.637], [9.571, 0.065, 21.755], [5.956, 2.164, 12.672], [7.685, 10.19, 13.154], [7.641, 4.572, 13.572], [8.746, 1.283, 11.529], [1.958, 3.106, 15.938], [3.4, 8.902, 14.485], [6.065, 5.397, 14.012], [9.333, 8.942, 14.418], [10.086, 2.136, 15.329], [5.987, 6.996, 16.028], [8.217, 5.92, 12.356], [0.224, 1.41, 12.974], [10.691, 5.323, 12.248], [6.985, 0.4, 18.823], [7.642, 2.888, 12.937], [5.528, 1.111, 14.134], [2.134, -0.3, 12.503]]}, "run_times": ["melt and quench of 2 cells with the learned potential PET-MAD, 64 runs (161 atoms): 2,079 to 7,228 s each on 4 vCPUs (AMD EPYC, Intel Xeon).", "r²SCAN relaxation, 128 runs (161 atoms): 100 to 903 s each on 16 vCPUs (AMD EPYC, Intel Xeon).", "HSE06 single point, 4 runs (161 atoms): 386 to 603 s each on 16 vCPUs (AMD EPYC)."]}